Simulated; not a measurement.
{"formula": "MgZrO3", "space_group": "Pnma", "property": "band gap under pressure", "method": {"name": "r²SCAN, from cells of slightly less and more volume with the shape and atoms relaxed, at 0 K", "program": "dft", "known_error": "In our tests of r²SCAN on nine mostly stiff crystals without moments, the gap's dE/d ln V was on average 1.0 eV from the measured one and its dE/dP 7 meV per GPa, though a soft crystal's error per GPa can be many times that."}, "notes": ["The remaining notes are on the crystal's structure and ground state.", "The gap in r²SCAN is typically 20 to 30% too narrow, by our tests."], "caution": "The crystal's structure or ground state is in some doubt; see the notes after the results.", "structure": {"cell": {"a": 5.48, "b": 7.848, "c": 5.328}, "sites": [["Mg", "4c", 0.0369, 0.25, 0.4952], ["Zr", "4a", 0, 0, 0], ["O", "4c", 0.4136, 0.25, 0.3671], ["O", "8d", 0.1727, 0.5715, 0.3324]], "relaxed_in": "r²SCAN", "starting_structure": "a calculated one from the Open Quantum Materials Database"}, "values": {"gap_slope_with_pressure_meV_per_GPa": 14.1, "gap_slope_with_log_volume_eV": -2.46, "least_direct_gap_slope_with_log_volume_eV": -2.46, "hydrostatic_bulk_modulus_GPa": 174}, "ground_state": {"method": "r²SCAN", "program": "dft", "energy_above_hull_meV_per_atom": 131, "band_gap_eV": 4.56, "magnetic_order": "none"}, "notes_on_the_results": {"notes": ["With 2% less and more volume (steps of 0.02 in ln V), and the shape and atoms relaxed, the pressure changes by +3.63 and −3.34 GPa, which is a bulk modulus of 174 GPa. Each 1% of volume changes a by 0.29%, b by 0.36% and c by 0.35%.", "The r²SCAN gap changes by +50 meV when squeezed and by −49 meV when stretched, so dE/d ln V is −2.46 eV and dE/dP is 14.1 meV per GPa.", "The gap stays direct, so the least direct gap has nearly the same slope.", "The remaining notes are on the crystal's structure and ground state.", "Another structure of this formula, one from Alexandria in space group R3c, lies 84 meV per atom below the crystal."]}, "run_times": {"this_property": ["r²SCAN relaxation in a fixed cell, 6 runs (20 atoms, 180 k-points): from 8 s (1 step) to 31 s (4 steps) on 16 vCPUs (Intel Xeon), summing to 2.1 min.", "r²SCAN single point with band energies, 3 runs (20 atoms, 36 k-points, bands at 54 k-points): 5 to 10 s each on 16 vCPUs, summing to 23 s.", "Together these used 40 vCPU-minutes."]}}